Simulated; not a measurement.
{"step": "cyclo[C(CH2)CCHCHCH]* → cyclo[C(CH)CCHCHCH]* + H*", "covered_by": "Si*, 25 in the cell, or 15.8 a nm²", "face": "PtSi(011)", "about": "Part of a network of reactions for the thermal atomic layer deposition of PtSi on itself. The slab was cut from the crystal at rev-vdW-DF2's lattice (a = 5.657, b = 3.626, c = 5.967 Å), and is 8.2 Å thick, with its lowest 50% of atoms held and Si outermost. In rev-vdW-DF2 it had the lowest surface energy of 37 endings of 9 low-index faces that aren't polar, each in its smallest cell, at chemical potentials midway between those of the film's equilibria with its two neighbouring solids. In rev-vdW-DF2's tests of this slab with Cl, CO and an adatom, a finer k-mesh than the energies' moved an energy of adsorption by up to 0.02 eV (1.4%), and more held layers by 0.11 eV (9.7%), where the percentages are of those energies' mean size.", "method": "Plane-wave PAW DFT in our DFT code. rev-vdW-DF2 made the structures and vibrations, from starts that learned potentials proposed, and r²SCAN+rVV10, optB88-vdW and RPBE are single points on those structures. optB88-vdW is close kin to rev-vdW-DF2, so their agreement shows little. RPBE has no dispersion, so it binds large fragments too weakly, to the slab and to each other. A star marks what is adsorbed. Energies are electronic, with no zero-point energy unless they say so. PET-MAD ran with D3 dispersion. The slab is Pt48Si48, with its lowest 48 atoms held, in a cell of 1.58 nm² by 30 Å, with a dipole correction. Its k-mesh is 2×2 shifted for structures and 2×2 shifted for energies, which are extrapolated from a Gaussian smearing of 0.2 eV. Each energy had a search for lower electronic states. rev-vdW-DF2's also tested for a magnet, and the other methods have spin only where it found one. In a bond or a structure the slab's atoms are marked (s) and the layer's (l), and z is from the slab's highest atom under the layer alone. Atoms count as bonded within 1.22 times the sum of their covalent radii plus 0.1 Å, and hollows of different stacking aren't told apart. Wavenumbers are with the slab held still, so by the reduced mass the stretch of a bond to one of its atoms is too low, by up to about half where that atom is much the lighter. The layer is held still too, so the stretch of a heavy atom's bond to one of its light atoms can be several times too low. The layer serves as the surface. Its atoms stay near their places in the lowest arrangement found in which all touch the slab, and none of the slab's moves by over about 1.8 Å. Each energy is taken against that layer alone. Whatever the equation names is added to the whole layer. Whether such a layer would form, or last at a process's temperature, isn't tested here. Each reactant and product is at its lowest found, in a cell of its own with the whole layer.", "the_layer_alone_in_rev-vdW-DF2": {"copies_by_their_bonds": {"Si to 1 Pt and 1 Si": 13, "Si to 1 Si": 7, "Si to 1 Pt and 2 Si": 2, "Si to 2 Pt and 1 Si": 2, "no bond to the slab": 1}, "contacts_of_bonding_length_between_copies": {"Si–Si": 39}, "it_rebuilds_the_face": "It moves atoms of the slab by up to about 0.8 Å."}, "search": "The learned potential PET-MAD began 18 scans and 40 guesses with the bonds half made, and refined the lowest. DFT tried 1 of its lowest paths, and a lower one may exist. Moves between sites are taken to be faster than the step.", "known_errors": ["Against 15 barriers of small molecules on Ru, Rh, Ir and NiAl, derived from measurements (three are those of functionals that match molecular beams, one of them RPBE), the mean absolute error was 0.41 eV (46% of the mean size) in rev-vdW-DF2, 0.50 (55%) in r²SCAN+rVV10, 0.35 (39%) in optB88-vdW and 0.16 (18%) in RPBE. On average rev-vdW-DF2 put the 7 from the gas 0.56 eV (77%) too low, the 5 splittings on the surface 0.29 eV (31%) too low and the 3 recombinations 0.28 eV (22%) too high. In rev-vdW-DF2, 29 differences between them of over 0.2 eV (0.87 on average) were 58% off, and 86% had the right sign. So rev-vdW-DF2 missed our pass mark (0.2 eV and 25%, with differences under 50% off and 85% right in sign). RPBE met it. Trends between faces are barely tested. No measured case had a halogen, a precursor or a large ligand, or was on Mo or a silicide.", "That check is of clean faces. Among spectators only two values were checked, water's binding among O on Ru and CO's barrier to burning among O on Rh (with 0.44 of a layer, against the measured 0.5), and the mean absolute error was 0.18 eV (20% of the mean size) in rev-vdW-DF2, 0.33 (37%) in r²SCAN+rVV10, 0.18 (21%) in optB88-vdW and 0.27 (30%) in RPBE. These are too few for a pass.", "A lower arrangement may exist. A fragment that is no step's reactant has seldom had such a start.", "Of 161 random states and tops on covered faces, a search twice as long from another seed found one lower by over 0.1 eV for 29 (18%), by 1.12 eV at most, and only a higher one for 25. It found one for 1 of the 2 that had none.", "In 14 random cases with no spin in the narrower cells, VASP's r²SCAN+rVV10 gave the saddles' heights over their two ends within 0.008 eV of this program's on average (1.0% of their mean size), and 0.04 eV at worst."], "outcome": "The top is a saddle that was converged on DFT's forces, with a negative curvature along its mode. DFT relaxations from its two sides gave the structures before and after it. Those could stop at 0.05 eV/Å, so either may be a shelf and no true minimum.", "top_above_the_reactants_eV": {"covered": {"rev-vdW-DF2": 1.4, "r²SCAN+rVV10": 1.47, "optB88-vdW": 1.25, "RPBE": 1.58, "range": "0.33 eV, 23% of their mean size (0.22 eV without RPBE)"}, "clean": {"rev-vdW-DF2": 1.32, "r²SCAN+rVV10": 1.38, "optB88-vdW": 1.34, "RPBE": 1.12}}, "top_above_the_products_eV": {"covered": {"rev-vdW-DF2": 1.07, "r²SCAN+rVV10": 1.01, "optB88-vdW": 1.07, "RPBE": 1.12, "range": "0.11 eV, 10% of their mean size (0.06 eV without RPBE)"}, "clean": {"rev-vdW-DF2": 1.43, "r²SCAN+rVV10": 1.63, "optB88-vdW": 1.51, "RPBE": 1.56}}, "reaction_energy_eV": {"covered": {"rev-vdW-DF2": 0.33, "r²SCAN+rVV10": 0.46, "optB88-vdW": 0.18, "RPBE": 0.46, "range": "0.28 eV, 78% of their mean size (0.28 eV without RPBE)", "signs": "agree"}, "clean": {"rev-vdW-DF2": -0.11, "r²SCAN+rVV10": -0.25, "optB88-vdW": -0.16, "RPBE": -0.44}}, "rise_of_the_top_from_the_clean_face_eV": {"rev-vdW-DF2": -0.19, "r²SCAN+rVV10": -0.05, "optB88-vdW": -0.55, "RPBE": 0.24, "range": "0.79 eV, 307% of their mean size (0.50 eV without RPBE)", "signs": "differ, but only by RPBE's"}, "rates": {"about": "By transition-state theory, at kT/h over the highest in free energy of the top and the two sides, with no tunnelling, diffusion or count of equivalent paths. Where two fragments meet, a constant is per site, and is to be multiplied by both coverages. The adsorbate's atoms vibrate harmonically on a rigid slab, with imaginary modes and those under 50 cm⁻¹ raised to that, which understates the entropy of what is loosely bound. They leave out the layer's own vibrations and the entropy of its arrangements.", "°C": [200, 300, 400], "forward": {"rev-vdW-DF2_zero_point_change_to_the_top_eV": -0.17, "rev-vdW-DF2_prefactor_over_the_top_at_300_°C_per_s": "5.1e+12", "log10_rate_constant_per_s": {"rev-vdW-DF2": [-0.5, 1.9, 3.6], "r²SCAN+rVV10": [-1.1, 1.3, 3.1], "optB88-vdW": [1.2, 3.3, 4.7], "RPBE": [-2.4, 0.3, 2.2], "range": [3.6, 3.0, 2.5], "range_without_RPBE": [2.3, 2.0, 1.6]}}, "backward": {"rev-vdW-DF2_zero_point_change_to_the_top_eV": -0.05, "rev-vdW-DF2_prefactor_over_the_top_at_300_°C_per_s": "4.6e+12", "log10_rate_constant_per_s": {"rev-vdW-DF2": [1.8, 3.7, 5.1], "r²SCAN+rVV10": [2.5, 4.3, 5.6], "optB88-vdW": [1.8, 3.8, 5.1], "RPBE": [1.3, 3.3, 4.7], "range": [1.2, 1.0, 0.9], "range_without_RPBE": [0.7, 0.6, 0.5]}}}, "in_rev-vdW-DF2": {"apart": {"cyclo[C(CH2)CCHCHCH]*": "C to 1 Si (×3)", "cyclo[C(CH)CCHCHCH]*": "C to 1 Si (×3)", "H*": "H to 1 Si"}, "along_the_path": {"before": {"eV_against_the_top_on_the_structures_mesh": -1.35, "parting_C1–H2_Å": 1.11, "bonded": "C to 1 Si (×3)"}, "top": {"eV_against_the_top_on_the_structures_mesh": 0.0, "parting_C1–H2_Å": 1.98, "bonded": "C to 1 Si (×3); H to 1 Si"}, "after": {"eV_against_the_top_on_the_structures_mesh": -0.07, "parting_C1–H2_Å": 2.71, "bonded": "C to 1 Si (×3); H to 1 Si"}}, "at_the_top": {"bonds_to_the_slab_Å": {"C1–Si(l)": [1.85], "H2–Si(l)": [1.57], "C5–Si(l)": [1.87], "C6–Si(l)": [1.92]}, "own_bonds_Å": {"C1–C4": 1.43, "C4–C5": 1.42, "C5–C6": 1.51, "C6–C8": 1.48, "C4–C10": 1.46, "C8–C10": 1.36}, "bader_charge_e": -2.57, "bader_charges_e": {"C1": -0.8, "C4": -0.0, "C5": -0.79, "C6": -0.61, "C8": -0.04, "C10": -0.03}, "work_function_eV": {"the_layer_alone": 4.58, "with_it": 4.31}, "wavenumbers_cm-1": "465i 107 145 241 285 310 342 420 591 631 644 652 683 719 758 817 904 927 979 1001 1021 1072 1104 1183 1273 1301 1358 1516 1592 2894 3032 3101 3124", "structure_Å": "C1 0.00 0.00 3.98; H2 1.58 -1.03 3.36; H3 0.35 0.32 4.97; C4 -0.97 -1.05 3.96; C5 -1.33 -1.92 2.89; C6 -2.49 -2.75 3.37; H7 -2.38 -3.84 3.23; C8 -2.72 -2.33 4.77; H9 -3.49 -2.75 5.42; C10 -1.82 -1.37 5.10; H11 -1.75 -0.86 6.06; Si(l) 0.08 1.15 2.53; Si(l) 1.78 -1.62 1.92; Si(l) -0.40 -2.25 1.31; Si(l) -3.75 -2.22 2.02"}}, "doubts": ["Some of these results are doubtful; see the notes after them."], "notes_on_the_results": {"doubts": ["cyclo[C(CH2)CCHCHCH]* moves an atom of the slab or the layer by 0.81 Å, so it doesn't simply lie on the face as that was cut.", "cyclo[C(CH)CCHCHCH]* moves an atom of the slab or the layer by 0.97 Å, so it doesn't simply lie on the face as that was cut.", "H* moves distant atoms of the slab or the layer by up to 0.87 Å, so its energy may include a change of the face itself.", "In rev-vdW-DF2 1 of 5 starts of H* didn't stay as they were. The lowest of those moved an atom of the surface by 1.7 Å, 0.22 eV below the given state, which may be short-lived.", "The top moves distant atoms of the slab or the layer by up to 0.85 Å, so its energy may include a change of the face itself."]}, "run_times": ["a search for a fragment's layers with the learned potential PET-MAD (124 atoms): 2,722 s on 16 vCPUs (AMD EPYC).", "anneals by molecular dynamics, and relaxations with a learned potential, and not DFT (121 atoms): 119 s on one shared H100.", "relaxations with a learned potential, and not DFT (121 atoms): 1 s on one shared H100.", "rev-vdW-DF2 relaxation of a slab in our DFT code, 5 runs (121 atoms): 138 to 223 s each on 16 vCPUs (AMD EPYC, Intel Xeon).", "rev-vdW-DF2 single point on a slab in our DFT code, with a search for lower electronic states, 4 runs (121 to 132 atoms): 53 to 506 s each on 16 vCPUs (AMD EPYC).", "a search for a fragment's poses with the learned potential PET-MAD (132 atoms): 1,450 s on 16 vCPUs (AMD EPYC).", "a search for a step's saddles with the learned potential PET-MAD (132 atoms): 2,200 s on 16 vCPUs (Intel Xeon).", "rev-vdW-DF2 search for a saddle and its ends in our DFT code, with the learned potential PET-MAD choosing the steps (132 atoms): 1,013 s on 16 vCPUs (AMD EPYC).", "r²SCAN+rVV10 single point on a slab in our DFT code, with a search for lower electronic states, 2 runs (121 to 132 atoms): 207 to 326 s each on 16 vCPUs (AMD EPYC).", "optB88-vdW single point on a slab in our DFT code, with a search for lower electronic states, 2 runs (121 to 132 atoms): 74 to 78 s each on 16 vCPUs (AMD EPYC, Intel Xeon).", "RPBE single point on a slab in our DFT code, with a search for lower electronic states, 2 runs (121 to 132 atoms): 65 to 72 s each on 16 vCPUs (AMD EPYC, Intel Xeon).", "rev-vdW-DF2 force constants of an adsorbate by finite differences in our DFT code, 2 runs (132 atoms): 1,111 to 1,124 s each on 16 vCPUs (AMD EPYC, Intel Xeon)."]}